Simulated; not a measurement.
{"formula": "Ag3RhF8", "space_group": "C222", "property": "phonon spectrum", "method": {"name": "harmonic phonons by finite displacements in r²SCAN", "program": "Our DFT code for the forces and phonopy 4.13 for the interpolation, with our own scripts for the force constants and sums", "known_error": "In our tests of r²SCAN, 11 of 136 crystals with a measured structure had an imaginary mode, and in 7 crystals whose lowest mode was at 20i to 73i cm⁻¹, VASP's lay within 9 cm⁻¹ of it."}, "notes": ["The force constants are from frozen waves at 8 distinct wavevectors, on a superlattice that is at least 11 Å across. The softest waves were calculated again with more k-points.", "Its magnetic state has less symmetry than its space group, as has any distortion that comes with it, which can split modes, and where it makes two kinds of one named point, the softer is listed.", "The electrons are smeared by 0.15 eV, which weakens any anomaly that comes from the Fermi surface.", "The zone's boundary is listed only where a wave doubles the cell.", "The k-points can move a metal's low modes far: in our tests a denser mesh raised one by half in one metal, and made a large imaginary one real in another.", "The spectrum is that of this magnetic state, and weak moments that the real metal lacks could hide an instability.", "The dispersion's lines are in the reciprocal axes of the conventional cell, and run from Γ up to the wave that doubles the primitive cell. A point with * is interpolated, which is least sure for the lowest branches, and can make a real mode imaginary. The moments make some equivalent directions unlike. Each line is only one of those, and its indices don't say which.", "A negative frequency is an imaginary one.", "Wavevectors q are in the reciprocal axes of the conventional cell. After ≡ comes the shortest equivalent one.", "The remaining notes are on the crystal's structure and ground state.", "Without a U, r²SCAN can turn an insulating oxide or halide with moments into a metal.", "r²SCAN can give a metal moments that are too large, or that the real one lacks, and can choose the wrong order."], "caution": "Some of these results are doubtful; see the notes after them.", "values": {"has_imaginary_modes": true, "most_imaginary_frequency_cm-1": -20, "most_imaginary_at": "q = (1, 0, 0) ≡ (0, 1, 0)", "highest_frequency_cm-1": 566, "optical_frequencies_at_gamma_cm-1": [42, 55, 65, 84, 90, 95, 95, 103, 120, 127, 153, 159, 164, 179, 203, 216, 221, 239, 251, 273, 275, 279, 291, 337, 339, 350, 379, 465, 488, 494, 509, 545, 555], "frequencies_at_zone_boundary_cm-1": {"q = (1, 0, 0) ≡ (0, 1, 0)": [-20, 43, 43, 55, 66, 66, 71, 82, 87, 92, 96, 102, 117, 145, 161, 172, 177, 209, 209, 224, 252, 253, 270, 275, 276, 291, 331, 347, 349, 385, 452, 492, 494, 520, 545, 554], "q = (0, 0, 1/2)": [14, 22, 41, 53, 59, 67, 91, 99, 111, 113, 124, 128, 134, 147, 151, 169, 183, 194, 212, 220, 234, 257, 271, 281, 297, 305, 308, 312, 334, 380, 467, 491, 501, 510, 538, 557], "q = (1/2, 1/2, 1/2)": [17, 40, 41, 49, 72, 74, 83, 88, 105, 119, 122, 128, 143, 148, 154, 160, 199, 203, 207, 218, 237, 247, 257, 262, 269, 297, 305, 342, 347, 381, 461, 489, 502, 516, 540, 555], "q = (1/2, 1/2, 0)": [23, 41, 47, 52, 64, 66, 86, 94, 102, 103, 113, 127, 131, 139, 144, 167, 175, 211, 220, 222, 268, 268, 281, 287, 290, 294, 314, 321, 335, 383, 459, 475, 498, 516, 541, 566], "q = (1, 0, 1/2) ≡ (0, 1, 1/2)": [38, 39, 46, 51, 57, 59, 89, 96, 104, 109, 112, 114, 142, 148, 150, 172, 184, 203, 204, 221, 235, 258, 262, 280, 301, 303, 310, 322, 326, 385, 453, 498, 501, 520, 538, 556]}, "dispersion_cm-1": {"(ζ, 0, 0)": {"ζ = 0": [0, 0, 0, 42, 55, 65, 84, 90, 95, 95, 103, 120, 127, 153, 159, 164, 179, 203, 216, 221, 239, 251, 273, 275, 279, 291, 337, 339, 350, 379, 465, 488, 494, 509, 545, 555], "ζ = 1/2*": [26, 40, 45, 54, 55, 78, 84, 90, 100, 109, 111, 127, 131, 141, 145, 164, 176, 210, 219, 224, 267, 269, 277, 288, 290, 296, 316, 322, 334, 382, 460, 475, 498, 515, 541, 566], "ζ = 1": [-20, 43, 43, 55, 66, 66, 71, 82, 87, 92, 96, 102, 117, 145, 161, 172, 177, 209, 209, 224, 252, 253, 270, 275, 276, 291, 331, 347, 349, 385, 452, 492, 494, 520, 545, 554]}, "(0, ζ, 0)": {"ζ = 0": [0, 0, 0, 42, 55, 65, 84, 90, 95, 95, 103, 120, 127, 153, 159, 164, 179, 203, 216, 221, 239, 251, 273, 275, 279, 291, 337, 339, 350, 379, 465, 488, 494, 509, 545, 555], "ζ = 1/2*": [-8, 20, 43, 45, 62, 70, 74, 80, 92, 94, 97, 112, 125, 155, 157, 166, 177, 205, 213, 222, 246, 254, 269, 275, 278, 293, 333, 344, 350, 381, 458, 491, 494, 515, 545, 555], "ζ = 1": [-20, 43, 43, 55, 66, 66, 71, 82, 87, 92, 96, 102, 117, 145, 161, 172, 177, 209, 209, 224, 252, 253, 270, 275, 276, 291, 331, 347, 349, 385, 452, 492, 494, 520, 545, 554]}, "(0, 0, ζ)": {"ζ = 0": [0, 0, 0, 42, 55, 65, 84, 90, 95, 95, 103, 120, 127, 153, 159, 164, 179, 203, 216, 221, 239, 251, 273, 275, 279, 291, 337, 339, 350, 379, 465, 488, 494, 509, 545, 555], "ζ = 1/4*": [9, 19, 37, 44, 56, 68, 76, 99, 103, 109, 119, 126, 136, 138, 160, 160, 173, 203, 213, 221, 247, 261, 269, 272, 282, 289, 327, 328, 345, 380, 467, 490, 498, 510, 541, 556], "ζ = 1/2": [14, 22, 41, 53, 59, 67, 91, 99, 111, 113, 124, 128, 134, 147, 151, 169, 183, 194, 212, 220, 234, 257, 271, 281, 297, 305, 308, 312, 334, 380, 467, 491, 501, 510, 538, 557]}}, "density_of_states": {"bin_width_cm-1": 40, "percent_of_modes": [5, 13, 13, 10, 6, 9, 11, 7, 6, 3, 0, 3, 8, 5, 0], "percent_imaginary": 0.1}, "mean_frequency_cm-1": null, "zero_point_energy_meV_per_atom": null, "vibrational_entropy_J_per_K_mol_atoms": null, "isochoric_heat_capacity_J_per_K_mol_atoms": null}, "structure": {"cell": {"a": 5.537, "b": 10.596, "c": 6.777}, "sites": [["Ag", "2a", 0, 0, 0], ["Ag", "4k", 0.25, 0.25, 0.7527], ["Rh", "2d", 0, 0, 0.5], ["F", "4g", 0, 0.1983, 0], ["F", "4h", 0, 0.1849, 0.5], ["F", "8l", 0.2356, 0.0053, 0.7112]], "relaxed_in": "r²SCAN", "starting_structure": "a calculated one from the Alexandria database"}, "ground_state": {"method": "r²SCAN", "program": "our DFT code", "energy_above_hull_meV_per_atom": 42, "magnetic_order": "antiferromagnetic", "kind_of_order_is_decided_in_this_method": false}, "notes_on_the_results": {"notes": ["There are imaginary modes at 1 of the 8 wavevectors that were calculated. The lowest calculated mode is 20i cm⁻¹ at the zone-boundary point q = (1, 0, 0) ≡ (0, 1, 0). It has 78% of its kinetic energy on Ag and 22% on F. Ag moves furthest. So in r²SCAN the crystal would distort at 0 K, but that functional can invent such a mode in a magnetic metal. In our test it gave a stable ferromagnet (hcp Co) a mode of about 250i cm⁻¹ in two codes, where PBEsol has a real one at 266 cm⁻¹.", "The sums over the modes don't count as values, since they need every mode to be real. With every imaginary mode, which is 0.1% of all, taken as a real one of the same size, the sums over the zone give a mean frequency of 233 cm⁻¹, a zero-point energy of 43.3 meV per atom, and at 298 K an entropy of 30.8 and a heat capacity of 21.8 J/(K·mol of atoms). The lowest gap in the spectrum runs from 226 to 233 cm⁻¹.", "It's calculated as a metal, without LO–TO splitting, so if the real crystal has a gap, the top of each band of modes may be too low.", "The forces are those of its calculated antiferromagnetic order at 0 K.", "The remaining notes are on the crystal's structure and ground state.", "The magnetic order is undecided, since the lowest states are too close to rank with confidence.", "In its magnetic order, a distortion strains the crystal by up to 0.9% and shifts atoms by up to 0.05 Å, which is averaged out in the structure that is given."]}, "run_times": {"this_property": ["Our DFT code, r²SCAN single point, 193 runs (spin-polarised): from 76 s (24 atoms, 192 k-points) to 6.3 min (24 atoms, 480 k-points) on 16 vCPUs (AMD EPYC), summing to 12 h.", "Our DFT code, r²SCAN single point, 95 runs (48 atoms, 240 k-points, spin-polarised): 4.8 to 20 min each on 32 vCPUs, summing to 9.3 h.", "phonopy, phonon spectrum and thermal properties from given force constants (12 atoms): 2 s on 4 vCPUs (AMD EPYC).", "phonopy, phonon density of states from given force constants (12 atoms): 2 s on 4 vCPUs (AMD EPYC).", "phonopy, phonon dispersion from given force constants (12 atoms): 1 s on 4 vCPUs (AMD EPYC).", "Together these used 485 vCPU-hours."]}}